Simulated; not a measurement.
{"formula": "Y3Co4Ge13", "space_group": "Pm-3n", "property": "shifts of the vibrations at Γ with pressure", "method": {"name": "harmonic modes at Γ, from force constants by perturbation theory in r²SCAN, in cells with 2% less and more volume, with the shape and atoms relaxed", "program": "The DFT code, with our own scripts for the modes and their slopes", "known_error": "In our only test on a metal, Sb, the slope was nearly twice the measured one, while in 14 insulators without moments, half of 62 measured slopes, all under 10 cm⁻¹ per GPa, were met within 0.4."}, "notes": ["A Grüneisen parameter is −d ln ν/d ln V, and a slope is that times the frequency over the bulk modulus, both at zero pressure and 0 K.", "A line whose frequency is imaginary or zero is given no shift.", "Under 50 cm⁻¹ neither a Grüneisen parameter nor a slope counts as a value, since a small error in the forces can change them much.", "In our tests, two codes' Grüneisen parameters differed by up to 0.15 for lines above 170 cm⁻¹, and mostly by up to 0.4 for those from 90 to 150, and none under 90 was compared. For a line near 90 cm⁻¹ that pressure softens fast, they were −5.9 and −4.4.", "A negative frequency is an imaginary one.", "The k-points can move a metal's low modes far: in our tests a denser mesh raised one by half in one metal, and made a large imaginary one real in another.", "The remaining notes are on the crystal's structure and ground state.", "r²SCAN puts the magnetic metals Cr, Fe and Co too low in energy beside many of their compounds, so one that has been made can seem unstable, most of all where that element is among its competing phases."], "caution": "Some of these results are doubtful; see the notes after them.", "values": {"highest_mode_slope_cm-1_per_GPa": null, "highest_mode_gruneisen_parameter": null, "least_gruneisen_parameter_of_modes_from_50_cm-1": null, "modes": [{"frequency_cm-1": -68, "symmetry": "T1u", "allowed_in": "infrared", "gruneisen_parameter": null, "slope_cm-1_per_GPa": null, "kinetic_energy_and_motion": "Ge 100%"}, {"frequency_cm-1": -49, "symmetry": "T2u", "allowed_in": "neither Raman nor infrared", "gruneisen_parameter": null, "slope_cm-1_per_GPa": null, "kinetic_energy_and_motion": "Ge 98%"}, {"frequency_cm-1": -45, "symmetry": "Eg", "allowed_in": "Raman", "gruneisen_parameter": null, "slope_cm-1_per_GPa": null, "kinetic_energy_and_motion": "Ge 98%"}, {"frequency_cm-1": 44, "symmetry": "T1g", "allowed_in": "neither Raman nor infrared", "gruneisen_parameter": null, "slope_cm-1_per_GPa": null, "kinetic_energy_and_motion": "Ge 98%"}, {"frequency_cm-1": 55, "symmetry": "T2g", "allowed_in": "Raman", "gruneisen_parameter": null, "slope_cm-1_per_GPa": null, "kinetic_energy_and_motion": "Ge 98%"}, {"frequency_cm-1": 61, "symmetry": "Eg", "allowed_in": "Raman", "gruneisen_parameter": null, "slope_cm-1_per_GPa": null, "kinetic_energy_and_motion": "Ge 82%, Y 18%"}, {"frequency_cm-1": 72, "symmetry": "A2g", "allowed_in": "neither Raman nor infrared", "gruneisen_parameter": null, "slope_cm-1_per_GPa": null, "kinetic_energy_and_motion": "Y 77%, Ge 22%"}, {"frequency_cm-1": 79, "symmetry": "T2u", "allowed_in": "neither Raman nor infrared", "gruneisen_parameter": null, "slope_cm-1_per_GPa": null, "kinetic_energy_and_motion": "Ge 97%"}, {"frequency_cm-1": 84, "symmetry": "T1u", "allowed_in": "infrared", "gruneisen_parameter": null, "slope_cm-1_per_GPa": null, "kinetic_energy_and_motion": "Ge 73%, Y 24%"}, {"frequency_cm-1": 91, "symmetry": "T2u", "allowed_in": "neither Raman nor infrared", "gruneisen_parameter": null, "slope_cm-1_per_GPa": null, "kinetic_energy_and_motion": "Ge 98%"}, {"frequency_cm-1": 97, "symmetry": "T1u", "allowed_in": "infrared", "gruneisen_parameter": null, "slope_cm-1_per_GPa": null, "kinetic_energy_and_motion": "Ge 97%"}, {"frequency_cm-1": 100, "symmetry": "A2g", "allowed_in": "neither Raman nor infrared", "gruneisen_parameter": null, "slope_cm-1_per_GPa": null, "kinetic_energy_and_motion": "Ge 99%"}, {"frequency_cm-1": 101, "symmetry": "T2g", "allowed_in": "Raman", "gruneisen_parameter": null, "slope_cm-1_per_GPa": null, "kinetic_energy_and_motion": "Ge 59%, Y 22%, Co 19%"}, {"frequency_cm-1": 103, "symmetry": "T1u", "allowed_in": "infrared", "gruneisen_parameter": null, "slope_cm-1_per_GPa": null, "kinetic_energy_and_motion": "Y 59%, Ge 41%"}, {"frequency_cm-1": 103, "symmetry": "Eg", "allowed_in": "Raman", "gruneisen_parameter": null, "slope_cm-1_per_GPa": null, "kinetic_energy_and_motion": "Y 70%, Ge 30%"}, {"frequency_cm-1": 108, "symmetry": "T1g", "allowed_in": "neither Raman nor infrared", "gruneisen_parameter": null, "slope_cm-1_per_GPa": null, "kinetic_energy_and_motion": "Ge 60%, Y 33%"}, {"frequency_cm-1": 123, "symmetry": "T2u", "allowed_in": "neither Raman nor infrared", "gruneisen_parameter": null, "slope_cm-1_per_GPa": null, "kinetic_energy_and_motion": "Ge 74%, Y 21%"}, {"frequency_cm-1": 133, "symmetry": "A1g", "allowed_in": "Raman", "gruneisen_parameter": null, "slope_cm-1_per_GPa": null, "kinetic_energy_and_motion": "Ge 100%"}, {"frequency_cm-1": 134, "symmetry": "T2g", "allowed_in": "Raman", "gruneisen_parameter": null, "slope_cm-1_per_GPa": null, "kinetic_energy_and_motion": "Ge 44%, Y 37%, Co 19%"}, {"frequency_cm-1": 134, "symmetry": "T1g", "allowed_in": "neither Raman nor infrared", "gruneisen_parameter": null, "slope_cm-1_per_GPa": null, "kinetic_energy_and_motion": "Ge 56%, Co 29%"}, {"frequency_cm-1": 140, "symmetry": "A2u", "allowed_in": "neither Raman nor infrared", "gruneisen_parameter": null, "slope_cm-1_per_GPa": null, "kinetic_energy_and_motion": "Ge 67%, Co 33%"}, {"frequency_cm-1": 145, "symmetry": "Eu", "allowed_in": "neither Raman nor infrared", "gruneisen_parameter": null, "slope_cm-1_per_GPa": null, "kinetic_energy_and_motion": "Ge 57%, Co 43%"}, {"frequency_cm-1": 146, "symmetry": "T1u", "allowed_in": "infrared", "gruneisen_parameter": null, "slope_cm-1_per_GPa": null, "kinetic_energy_and_motion": "Y 41%, Ge 36%, Co 23%"}, {"frequency_cm-1": 155, "symmetry": "T2u", "allowed_in": "neither Raman nor infrared", "gruneisen_parameter": null, "slope_cm-1_per_GPa": null, "kinetic_energy_and_motion": "Ge 51%, Y 42%"}, {"frequency_cm-1": 165, "symmetry": "T1g", "allowed_in": "neither Raman nor infrared", "gruneisen_parameter": null, "slope_cm-1_per_GPa": null, "kinetic_energy_and_motion": "Ge 79%, Y 20%"}, {"frequency_cm-1": 167, "symmetry": "T1u", "allowed_in": "infrared", "gruneisen_parameter": null, "slope_cm-1_per_GPa": null, "kinetic_energy_and_motion": "Ge 75%"}, {"frequency_cm-1": 173, "symmetry": "T2g", "allowed_in": "Raman", "gruneisen_parameter": null, "slope_cm-1_per_GPa": null, "kinetic_energy_and_motion": "Ge 77%, Y 21%"}, {"frequency_cm-1": 182, "symmetry": "Eg", "allowed_in": "Raman", "gruneisen_parameter": null, "slope_cm-1_per_GPa": null, "kinetic_energy_and_motion": "Ge 82%, Co 18%"}, {"frequency_cm-1": 189, "symmetry": "T1g", "allowed_in": "neither Raman nor infrared", "gruneisen_parameter": null, "slope_cm-1_per_GPa": null, "kinetic_energy_and_motion": "Ge 46%, Co 29%, Y 25%"}, {"frequency_cm-1": 189, "symmetry": "Eu", "allowed_in": "neither Raman nor infrared", "gruneisen_parameter": null, "slope_cm-1_per_GPa": null, "kinetic_energy_and_motion": "Ge 100%; stretches Co–Ge"}, {"frequency_cm-1": 192, "symmetry": "A2g", "allowed_in": "neither Raman nor infrared", "gruneisen_parameter": null, "slope_cm-1_per_GPa": null, "kinetic_energy_and_motion": "Ge 65%, Y 21%"}, {"frequency_cm-1": 199, "symmetry": "T2u", "allowed_in": "neither Raman nor infrared", "gruneisen_parameter": null, "slope_cm-1_per_GPa": null, "kinetic_energy_and_motion": "Ge 83%"}, {"frequency_cm-1": 200, "symmetry": "T1u", "allowed_in": "infrared", "gruneisen_parameter": null, "slope_cm-1_per_GPa": null, "kinetic_energy_and_motion": "Ge 52%, Y 38%"}, {"frequency_cm-1": 201, "symmetry": "A1g", "allowed_in": "Raman", "gruneisen_parameter": null, "slope_cm-1_per_GPa": null, "kinetic_energy_and_motion": "Ge 100%"}, {"frequency_cm-1": 203, "symmetry": "T2u", "allowed_in": "neither Raman nor infrared", "gruneisen_parameter": null, "slope_cm-1_per_GPa": null, "kinetic_energy_and_motion": "Ge 77%, Y 22%"}, {"frequency_cm-1": 209, "symmetry": "Eg", "allowed_in": "Raman", "gruneisen_parameter": null, "slope_cm-1_per_GPa": null, "kinetic_energy_and_motion": "Ge 88%"}, {"frequency_cm-1": 230, "symmetry": "A1u", "allowed_in": "neither Raman nor infrared", "gruneisen_parameter": null, "slope_cm-1_per_GPa": null, "kinetic_energy_and_motion": "Ge 100%; stretches Co–Ge"}, {"frequency_cm-1": 232, "symmetry": "T2g", "allowed_in": "Raman", "gruneisen_parameter": null, "slope_cm-1_per_GPa": null, "kinetic_energy_and_motion": "Ge 81%, Y 18%; stretches Co–Ge"}, {"frequency_cm-1": 257, "symmetry": "T1g", "allowed_in": "neither Raman nor infrared", "gruneisen_parameter": null, "slope_cm-1_per_GPa": null, "kinetic_energy_and_motion": "Co 68%, Ge 27%; stretches Co–Ge"}, {"frequency_cm-1": 257, "symmetry": "T2u", "allowed_in": "neither Raman nor infrared", "gruneisen_parameter": null, "slope_cm-1_per_GPa": null, "kinetic_energy_and_motion": "Co 78%, Ge 22%; stretches Co–Ge"}, {"frequency_cm-1": 260, "symmetry": "T1u", "allowed_in": "infrared", "gruneisen_parameter": null, "slope_cm-1_per_GPa": null, "kinetic_energy_and_motion": "Co 80%, Ge 19%; stretches Co–Ge"}, {"frequency_cm-1": 261, "symmetry": "A2g", "allowed_in": "neither Raman nor infrared", "gruneisen_parameter": null, "slope_cm-1_per_GPa": null, "kinetic_energy_and_motion": "Co 85%; stretches Co–Ge"}, {"frequency_cm-1": 265, "symmetry": "Eg", "allowed_in": "Raman", "gruneisen_parameter": null, "slope_cm-1_per_GPa": null, "kinetic_energy_and_motion": "Co 79%, Ge 21%; stretches Co–Ge"}, {"frequency_cm-1": 272, "symmetry": "Eu", "allowed_in": "neither Raman nor infrared", "gruneisen_parameter": null, "slope_cm-1_per_GPa": null, "kinetic_energy_and_motion": "Co 56%, Ge 44%; stretches Co–Ge"}, {"frequency_cm-1": 273, "symmetry": "T2g", "allowed_in": "Raman", "gruneisen_parameter": null, "slope_cm-1_per_GPa": null, "kinetic_energy_and_motion": "Co 58%, Ge 41%; stretches Co–Ge"}, {"frequency_cm-1": 274, "symmetry": "T1u", "allowed_in": "infrared", "gruneisen_parameter": null, "slope_cm-1_per_GPa": null, "kinetic_energy_and_motion": "Co 57%, Ge 41%; stretches Co–Ge"}, {"frequency_cm-1": 276, "symmetry": "T1g", "allowed_in": "neither Raman nor infrared", "gruneisen_parameter": null, "slope_cm-1_per_GPa": null, "kinetic_energy_and_motion": "Co 64%, Ge 35%; stretches Co–Ge"}, {"frequency_cm-1": 277, "symmetry": "A2u", "allowed_in": "neither Raman nor infrared", "gruneisen_parameter": null, "slope_cm-1_per_GPa": null, "kinetic_energy_and_motion": "Co 67%, Ge 33%; stretches Co–Ge"}], "bulk_modulus_GPa": 114}, "structure": {"cell": {"a": 8.728}, "sites": [["Y", "6c", 0.25, 0, 0.5], ["Co", "8e", 0.25, 0.25, 0.25], ["Ge", "2a", 0, 0, 0], ["Ge", "24k", 0, 0.1532, 0.3025]], "relaxed_in": "r²SCAN", "starting_structure": "a calculated one from the Materials Project"}, "ground_state": {"method": "r²SCAN", "program": "dft", "energy_above_hull_meV_per_atom": 74, "magnetic_order": "none"}, "notes_on_the_results": {"notes": ["If it's really a metal, free electrons largely hide the infrared lines.", "An imaginary frequency means that in r²SCAN the crystal would distort along that vibration. Moving the atoms along the vibration at 68i cm⁻¹ would lower the space group to P4_2mc, R3c or Ama2, or further, depending on how its components are combined.", "No shift counts as a value, since the structure is unstable as calculated.", "Its harmonic spectrum, by frozen waves, has a mode of 86i cm⁻¹ at X, so the crystal may distort at 0 K, and all of this is for the undistorted structure."]}, "run_times": {"this_property": ["r²SCAN relaxation in a fixed cell, 3 runs (40 atoms, 128 k-points, 3 steps): 91 s to 2.1 min each on 4 vCPUs (Intel Xeon), summing to 5.3 min.", "r²SCAN DFPT Γ-point phonons with their ground state, 2 runs (40 atoms, 128 k-points): 8.8 to 9.0 min each on one H100 GPU.", "r²SCAN DFPT Γ-point phonons with their ground state (40 atoms, 128 k-points): 2.2 h on 32 vCPUs (Intel Xeon).", "Together these used 72 vCPU-hours and 18 min of an H100."]}}